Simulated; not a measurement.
{"formula": "Sc5Rh4Al", "space_group": "P4/mmm", "property": "optical response and colour of a metal", "method": {"name": "r²SCAN", "program": "dft", "known_error": "In our tests on 21 metals, its reflectance near 633 nm missed the measured one by 4 percentage points in the median, but by 19 to 28 in copper, TiN and AuAl₂, and in an earlier test by 38 in VN."}, "notes": ["The spectrum is that of independent particles, without local fields or spin–orbit coupling. The free electrons' damping isn't calculated, but taken as 0.1 eV. The transitions between bands are smeared by 0.1 eV, and their lifetimes, which would smooth peaks and dips, are left out.", "A reflectance is a flat surface's at normal incidence, and the colour is that of its mirror reflection in daylight. They and ε are means over polarisations. The film is free-standing and has that mean ε, and the sunlight is AM1.5G. The sphere is far smaller than the wavelength, and a value for a range is a mean over photon energy.", "The lowest plasmon is taken as the first energy at which ε₁ rises through zero with an ε₂ under 2, or under 5 if that zero is sharp. The strongest peak of energy loss can lie far higher. Over 8 eV ε₁ often grazes zero, so the plasmon can be many eV wide, and another zero could have counted. Its energy hasn't been tested against measurement."], "values": {"unscreened_plasma_energy_of_free_electrons_eV": 3.75, "least_unscreened_plasma_energy_over_polarisations_eV": 3.41, "polarisation_of_plasmon_and_onset": "across c", "lowest_plasmon_eV": 11.89, "interband_onset_eV": null, "reflectance_percent": {"450 nm": 39, "550 nm": 45, "633 nm": 52, "650 nm": 54}, "permittivity_at_633_nm": {"ε1": -3.3, "ε2": 13}, "interband_ε2": {"0.5 eV": 85, "0.75 eV": 54, "1 eV": 42, "1.25 eV": 24, "1.5 eV": 21, "2 eV": 12, "3 eV": 9.0, "5 eV": 12}, "plasmonic_quality_−ε1/ε2_at_633_nm": 0.26, "colour_CIELAB": {"L*": 73, "a*": 3, "b*": 8, "C*": 9}, "sunlight_absorbed_by_an_opaque_piece_percent": 43, "daylight_through_a_10_nm_film_percent": 37, "width_of_hyperbolic_range_eV": 0.0, "absorption_of_a_small_sphere_in_water_um2_per_um3": {"400 to 700 nm": 20, "700 to 1350 nm": 5.9}, "mean_interband_ε2_from_800_to_2500_nm": 42}, "structure": {"cell": {"a": 3.234, "c": 16.351}, "sites": [["Sc", "1a", 0, 0, 0], ["Sc", "2g", 0, 0, 0.1952], ["Sc", "2g", 0, 0, 0.3891], ["Rh", "2h", 0.5, 0.5, 0.0978], ["Rh", "2h", 0.5, 0.5, 0.2949], ["Al", "1d", 0.5, 0.5, 0.5]], "relaxed_in": "r²SCAN", "starting_structure": "a calculated one from the Open Quantum Materials Database"}, "ground_state": {"method": "r²SCAN", "program": "dft", "energy_above_hull_meV_per_atom": 12, "magnetic_order": "none"}, "notes_on_the_results": {"notes": ["The free electrons' plasma energy is 3.75 eV (3.9 across c and 3.4 along c). The plasmon is given for light polarised across c, where the crystal conducts best. That polarisation's ε₁ first rises through zero at 2.34 eV, but with an ε₂ of 11 that is too damped to count as a plasmon. The lowest zero that is sharp, or has little loss, is the plasmon at 11.89 eV.", "Up to 8 eV, the mean ε₂ of the transitions between bands has a local peak of 21 at 4.4 eV. For light polarised across c, the ε₂ of the transitions between bands is already over 1 at 0.3 eV, the lowest energy that is looked at, so no onset is given. A clear window, in which it stays under 1 just above the plasmon, is looked for only where the plasmon lies under 5 eV.", "Between 0.5 and 5 eV, a small sphere of it in water absorbs with its most prominent peak at 3.00 eV, where its cross-section for each volume is 23 μm² per μm³ and ε is 2.0 + 8.5i for the polarisation that absorbs most. By 5 eV that cross-section has risen further, to 43. The sphere's plasmon needs ε₁ near −3.5 and a small ε₂.", "From 0.37 eV to 0.62 eV, ε₁ is negative for one polarisation and positive for another, and that is the widest of several such stretches. But to count as hyperbolic it has to be larger in size than ε₂ in both, and no such range is 0.05 eV wide. Within that stretch it comes nearest at 0.46 eV, where ε is −51 + 108i across c and 10 + 91i along c."]}, "run_times": {"this_property": ["r²SCAN single point with independent-particle optics (10 atoms, 507 k-points, 161 bands, k·p interpolation between the k-points): 2.1 min on 4 vCPUs (AMD EPYC)."]}}